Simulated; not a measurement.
{"formula": "TlCu2TaS4", "space_group": "Ama2", "property": "orbital make-up of the electronic states", "method": {"name": "r²SCAN, with Löwdin's projections of the states", "program": "our DFT code", "known_error": "In our tests on 61 crystals, our DFT code and VASP agreed within 0.05 eV on a centre and 1 point on a share nine times in ten, but another choice of orbitals often changes a share by 10 to 60% of itself, and typically moves a centre by 0.1 eV, or by 0.3 for an early metal's d and 0.7 for a metal's p."}, "notes": ["Our DFT code projects the states on free atoms' orbitals, made orthogonal by Löwdin's method, and our own script averages over energy, so counts and shares are approximate.", "A shell's centre is the mean energy of the middle 80% of its filled states, over all its element's atoms, and its marks are the means around their 10% and 90% points. Its count includes its share of the bonds, so a formally empty shell has one too.", "Energies are from the valence-band top, and states are counted down to −12 eV, or −17 for Tl 6s, Tl 6p, Ta 5d and S 3p. A shell may have gaps between its marks, so its centre is a mean and needn't be a level. Weight in a distant band can pull a mark far out, and the centre too.", "The shares of the highest filled and the lowest empty state are means over any states that are degenerate with them. Those within 0.3 eV can differ, since a flatter band nearby can outweigh that state.", "The rest of the states lies in shells that aren't named, such as most elements' outer s, or in no orbital, as between the atoms. Most metals' empty p shells aren't projected on, so their neighbours' counts and shares take in part of that weight.", "These states are calculated without spin–orbit coupling, which would split Ta 5d and Tl 6p.", "The remaining notes are on the crystal's structure and ground state.", "r²SCAN puts Cu's and Ag's filled d levels too high, so such a compound's gap is typically 0.6 to 1.1 eV too narrow, and can close.", "With spin–orbit coupling a gap in r²SCAN is usually too narrow, so it needn't be nearer the real one than the gap without."], "structure": {"cell": {"a": 7.418, "b": 18.394, "c": 5.521}, "sites": [["Tl", "4b", 0.25, 0.1815, 0], ["Cu", "4a", 0, 0, 0.2263], ["Cu", "4b", 0.25, 0.394, 0.2082], ["Ta", "4b", 0.25, 0.3885, 0.7078], ["S", "4b", 0.25, 0.2909, 0.4538], ["S", "4b", 0.25, 0.493, 0.4713], ["S", "8c", 0, 0.394, 0.9524]], "relaxed_in": "r²SCAN", "starting_structure": "a calculated one from the Materials Project"}, "values": {"filled_shells": {"Tl 6s": {"electrons_per_atom": 2.0, "centre_eV": -4.87, "lower_mark_eV": -5.9, "upper_mark_eV": -2.5}, "Tl 6p": {"electrons_per_atom": 0.7, "centre_eV": null, "lower_mark_eV": null, "upper_mark_eV": -1.2}, "Cu 3d": {"electrons_per_atom": 9.7, "centre_eV": -2.13, "lower_mark_eV": -3.9, "upper_mark_eV": -0.8}, "Ta 5d": {"electrons_per_atom": 3.9, "centre_eV": null, "lower_mark_eV": null, "upper_mark_eV": -1.3}, "S 3p": {"electrons_per_atom": 4.6, "centre_eV": -3.2, "lower_mark_eV": -5.2, "upper_mark_eV": -0.8}}, "shares_within_0.3_eV_of_the_valence_band_top_percent": {"S 3p": 53, "Cu 3d": 42, "Ta 5d": 2, "Tl 6p": 1, "the rest": 2}, "shares_within_0.3_eV_of_the_conduction_band_bottom_percent": {"Ta 5d": 36, "Tl 6p": 26, "S 3p": 19, "Cu 3d": 5, "the rest": 13}, "shares_of_the_highest_filled_state_percent": {"S 3p": 55, "Cu 3d": 40, "Ta 5d": 4, "the rest": 1}, "shares_of_the_lowest_empty_state_percent": {"Ta 5d": 39, "Tl 6p": 25, "S 3p": 18, "Cu 3d": 7, "the rest": 11}}, "ground_state": {"method": "r²SCAN", "program": "our DFT code", "energy_above_hull_meV_per_atom": 0, "magnetic_order": "none"}, "notes_on_the_results": {"notes": ["Part of Tl 6p lies far down, among the s bands, which pull its lower mark down to −13.0 eV, and can pull its centre too, which comes out at −4.76 eV, so neither is given as a value.", "Part of Ta 5d lies far down, among the s bands, which pull its lower mark down to −9.5 eV, and can pull its centre too, which comes out at −3.61 eV, so neither is given as a value."]}, "run_times": {"this_property": ["Our DFT code, r²SCAN single point with density of states (16 atoms, 100 k-points, 968-point k-mesh for the density of states): 2.0 min on 16 vCPUs (AMD EPYC)."]}}